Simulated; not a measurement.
{"formula": "BiF3", "space_group": "P6_3/mmc", "property": "elastic stiffness", "method": {"name": "r²SCAN, from the stresses under small strains with the atoms relaxed, at 0 K", "program": "dft", "known_error": "In our tests of r²SCAN on semiconductors and insulators without moments, the bulk modulus was typically 6% from the measured one (167 crystals), and the shear modulus 4%, mostly too high (57)."}, "notes": ["The values leave out spin–orbit coupling.", "The remaining notes are on the crystal's structure and ground state.", "Without spin–orbit coupling, the gap in r²SCAN of a compound of Pb, Bi or Po can be far wider than the real one, as it is in PbTe and Bi₂Te₃.", "With spin–orbit coupling a gap in r²SCAN is usually too narrow, so it needn't be nearer the real one than the gap without."], "caution": "Some of these results are doubtful; see the notes after them.", "values": {"bulk_modulus_GPa": null, "shear_modulus_GPa": null, "young_modulus_GPa": null, "poisson_ratio": null, "elastically_stable": null, "elastic_constants_GPa": null, "density_g_per_cm3": 8.57}, "measured": ["Measured on BiF3 (cubic, Fm-3m): density 8.3 g/cm³ (298 K).", "Measured on BiF3 (phase not stated): density 8.3 g/cm³."], "structure": {"cell": {"a": 4.079, "c": 7.155}, "sites": [["Bi", "2c", "1/3", "2/3", 0.25], ["F", "2b", 0, 0, 0.25], ["F", "4f", "1/3", "2/3", 0.5781]], "relaxed_in": "r²SCAN", "starting_structure": "a calculated one from the Open Quantum Materials Database"}, "ground_state": {"method": "r²SCAN", "program": "dft", "energy_above_hull_meV_per_atom": 40, "magnetic_order": "none"}, "notes_on_the_results": {"notes": ["A strain of about 1% moves atoms by up to 0.32 Å, and that cell ends about 8 meV per atom below the relaxed crystal. So the crystal is unstable, or only a small barrier keeps it from a lower structure, and there are no reliable elastic constants. Atoms of the site Bi move furthest, one of them roughly along [1−10], under the strain ε₁ = +0.2%, ε₂ = +0.8%, ε₄ = +0.8%, ε₅ = −1.3%, ε₆ = +0.9% (x along a and y in the plane of a and b).", "A linear fit to the stresses all the same gives, in GPa, C₁₁ = −221, C₁₂ = 155, C₁₃ = 17.6, C₃₃ = 282, C₄₄ = 25.0 (atoms relaxed under strains of about 1%, x along a and y in the plane of a and b). By those the crystal would be mechanically unstable, but such a fit can't show that it is. These numbers may be far off, and don't count as results.", "That fit includes the lower structure's stress, so its numbers aren't this crystal's.", "The remaining notes are on the crystal's structure and ground state.", "The crystal lies 40 meV per atom above another structure of this formula, in space group Pnma."]}, "run_times": {"this_property": ["r²SCAN relaxation in a fixed cell for the elastic constants, 2 runs (8 atoms, 196 k-points, 3 steps): 12 s each on 4 vCPUs (Intel Xeon).", "r²SCAN relaxation in a fixed cell for the elastic constants, 2 runs (8 atoms, 196 k-points): 12 s (5 steps) and 18 s (7 steps) on 16 vCPUs (Intel Xeon).", "Together these used 9.6 vCPU-minutes."]}}